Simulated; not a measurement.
{"formula": "Gd2Zn6Ge3", "space_group": "P-62m", "property": "electric field gradients and quadrupole couplings", "method": {"name": "r²SCAN", "program": "dft", "known_error": "In our tests on 74 crystals, none a known magnet or with a U, 83 quadrupole couplings lay typically 10% from the measured ones, but small ones can be far off, and in four salts with nearly degenerate d orbitals Fe's Mössbauer splittings were mostly 1.6 to 3 times too large."}, "notes": ["The gradients are for atoms at rest. Vzz is the tensor's principal value of largest size. A coupling is the size of eQVzz/h, for the isotope's tabulated quadrupole moment Q (Stone, IAEA, INDC(NDS)-0833, 2021). A site's number counts its element's sites in the structure's order.", "Spin–orbit coupling is left out, which can move the gradients at and beside Gd. In our tests it moved some heavy elements' by next to nothing, and Bi's in Bi₂Se₃ by over half.", "The gradient at Gd is less sure than the known error says: in our tests on three metals, Gd's was 0.4 to 1.6 times the measured one.", "The gradients are those of the magnetic state, whose order, uneven filling of the orbitals or slight distortion can give a site a gradient or an asymmetry that the structure's symmetry forbids. Where it makes a site's atoms differ, the largest is given. An NQR line leaves out the hyperfine field of that order, which would split it.", "The remaining notes are on the crystal's structure and ground state.", "r²SCAN can choose the wrong magnetic order in a metal."], "caution": "Some of these results are doubtful; see the notes after them.", "values": {"sites": {"Gd": {"Vzz_1e21_V_per_m2": -5.55, "asymmetry": 0.0, "isotope": "155Gd", "quadrupole_coupling_size_MHz": 170, "highest_NQR_line_MHz": 85.2}, "Zn1": {"Vzz_1e21_V_per_m2": -2.88, "asymmetry": 0.02, "Vzz_axis": "at right angles to c", "isotope": "67Zn", "quadrupole_coupling_size_MHz": 8.51, "highest_NQR_line_MHz": 2.55}, "Zn2": {"Vzz_1e21_V_per_m2": -1.87, "asymmetry": 0.17, "Vzz_axis": "at right angles to c", "isotope": "67Zn", "quadrupole_coupling_size_MHz": 5.51, "highest_NQR_line_MHz": 1.64}, "Ge": {"Vzz_1e21_V_per_m2": 3.7, "asymmetry": 0.32, "isotope": "73Ge", "quadrupole_coupling_size_MHz": 17.5, "highest_NQR_line_MHz": 2.89}}}, "structure": {"cell": {"a": 7.545, "c": 4.013}, "sites": [["Gd", "2c", "1/3", "2/3", 0], ["Zn", "3f", 0.1898, 0, 0], ["Zn", "3g", 0.7134, 0, 0.5], ["Ge", "3g", 0.3853, 0, 0.5]], "relaxed_in": "r²SCAN", "starting_structure": "a measured one from the Crystallography Open Database"}, "ground_state": {"method": "r²SCAN", "program": "dft", "energy_above_hull_meV_per_atom": 0, "magnetic_order": "antiferromagnetic"}, "notes_on_the_results": {"notes": ["At Gd and Ge, a coarser mesh of k-points may change the gradient by up to a quarter, or by 0.04 × 10²¹ V/m² where it is small."]}, "run_times": {"this_property": ["r²SCAN single point with electric field gradients, 2 runs (22 atoms, spin-polarised): 58 s (294 k-points) and 1.7 min (648 k-points) on 16 vCPUs (AMD EPYC)."]}}